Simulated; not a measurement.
{"formula": "C6H3Cl2OTl", "space_group": "P2_1/c", "property": "point defect", "of": {"defect": "F on O's site"}, "method": {"name": "HSE06 supercell at one k-point, with the atoms held where r²SCAN+rVV10 left them after a search in PBEsol, and corrected for its size", "program": "VASP 6.6.1, with our DFT code for the band gap and the permittivities, and pydefect 0.10.1 for the correction"}, "notes": ["Charges from +1 to −1 were calculated, in a supercell of 156 atoms whose images lie 10.6 Å apart. There, at one mean-value k-point, away from Γ, VASP relaxed eleven defect structures with PBEsol, and then, with r²SCAN+rVV10, the best at each charge that the defect held. A relaxation stops, often at its first step in the second functional, once it is predicted to gain under 4 meV more in the first or 8 meV in the second, and that gain is counted. One that runs out of steps may have up to 50 meV left. The size correction (after Kumagai and Oba) uses a static permittivity taken as 4.3 to 5.6 by axis. In our DFT code's perturbation theory with r²SCAN a polar vibration is too near zero in frequency to fix the permittivity, and that vibration is taken as real and very soft.", "In such a compound of Tl, HSE06's gap may be too wide as well as too narrow, and the levels' depths err with it.", "The remaining notes are on the crystal's structure and ground state.", "The gap in r²SCAN+rVV10 is typically 20 to 30% too narrow, by our tests.", "With spin–orbit coupling a gap in r²SCAN+rVV10 is usually too narrow, so it needn't be nearer the real one than the gap without."], "caution": "Some of these results are doubtful; see the notes after them.", "values": {"host_band_gap_eV": 3.78, "stable_charges": [1, -1], "transition_levels": [{"charges": "+1/-1", "above_valence_band_eV": 1.99, "below_conduction_band_eV": 1.79}]}, "structure": {"cell": {"a": 3.808, "b": 19.86, "c": 9.657, "beta": 94.3}, "sites": [["Tl", "4e", 0.24, 0.0747, 0.0988], ["H", "4e", 0.1439, 0.6797, 0.5725], ["H", "4e", 0.2098, 0.1124, 0.4858], ["H", "4e", 0.4064, 0.2311, 0.5197], ["C", "4e", 0.2848, 0.6643, 0.6691], ["C", "4e", 0.3582, 0.7107, 0.7741], ["C", "4e", 0.3549, 0.1275, 0.5816], ["C", "4e", 0.3863, 0.5963, 0.6866], ["C", "4e", 0.4293, 0.0803, 0.6851], ["C", "4e", 0.4622, 0.194, 0.6004], ["O", "4e", 0.3197, 0.5519, 0.5871], ["Cl", "4e", 0.2097, 0.7068, 0.2471], ["Cl", "4e", 0.282, 0.5021, 0.1583]], "relaxed_in": "r²SCAN+rVV10", "starting_structure": "a measured one from the Crystallography Open Database"}, "ground_state": {"method": "r²SCAN+rVV10", "program": "our DFT code", "energy_above_hull_meV_per_atom": 339, "magnetic_order": "none"}, "notes_on_the_results": {"notes": ["VASP then ran HSE06 on three of the defect's structures and on the perfect cell, with the atoms held. Those are the states that were stable in r²SCAN or might become so, and the hybrid hasn't tested any other charge. The valence-band top is the perfect cell's highest level, moved by r²SCAN's step from its k-point to the true top, and the gap of 3.8 eV is HSE06's by our DFT code. These values leave out spin–orbit coupling, which narrows the ground state's gap by 0.20 eV.", "As the Fermi level rises through the gap, the defect's charge goes from +1 to −1. (+1/−1) lies 1.99 eV above the valence-band top and 1.79 eV below the conduction-band bottom. It takes more than one electron at once (negative U), and there the charge 0 lies 0.47 eV higher.", "Counting from the valence-band top, the study from r²SCAN+rVV10's energies, in the same gap, has (+1/−1) at 1.80 eV.", "At a charge of +1, it has 1 C at 1.37 Å, where O had 1 C at 1.32 Å. At a charge of −1, it has 3 Tl at 2.29 to 2.54 Å and 1 H at 2.56 Å, where O had 1 C at 1.32 Å, 2 Tl at 2.53 to 2.59 Å and 1 H at 2.63 Å (of which 1 C is now 2.90 Å away), and lies 2.0 Å off the site, and 2 Tl atoms have moved 1.1 Å off their sites.", "At a charge of −1 it has moved so far that it is really an interstitial beside a vacancy. Only the nearest neighbours are listed, so longer bonds may be left out."], "on_the_method": {"known_error": "Twenty donors' levels were 0.13 eV from measured ones on average, but the eight deeper than 0.1 eV were 0.3 off and the worst 1.2."}}, "run_times": {"this_property": ["Our DFT code, r²SCAN single point, 2 runs (52 atoms): 10 s (16 k-points) and 22 s (54 k-points) on 16 vCPUs (AMD EPYC).", "Our DFT code, r²SCAN single point with band energies, 4 runs (52 atoms): from 15 s (28 k-points, bands at 4 k-points) to 24 s (16 k-points, bands at 48 k-points) on 16 vCPUs (AMD EPYC), summing to 81 s.", "Our DFT code, HSE06 single point with band energies (52 atoms, 10 k-points, bands at 5 k-points): 3.8 min on 32 vCPUs (AMD EPYC).", "Our DFT code, r²SCAN DFPT Γ-point phonons, permittivity and Born charges with their ground state (52 atoms, 16 k-points, further k-points of its own for the field's response): 4.2 min on 16 vCPUs (AMD EPYC).", "pydefect, finite-size charge corrections, 12 runs: 2 to 4 s each on 4 vCPUs (AMD EPYC), summing to 38 s.", "Its runs, timed or not, include those on the perfect crystal, and the semilocal search for the defect's structures."]}}